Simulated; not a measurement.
{"formula": "Na3Bi3PaSe8", "space_group": "R-3m", "property": "electric field gradients and quadrupole couplings", "method": {"name": "r²SCAN+rVV10", "program": "dft", "known_error": "In our tests on 74 crystals, none a known magnet or with a U, 83 quadrupole couplings lay typically 10% from the measured ones, but small ones can be far off, and in four salts with nearly degenerate d orbitals Fe's Mössbauer splittings were mostly 1.6 to 3 times too large."}, "notes": ["The gradients are for atoms at rest. Vzz is the tensor's principal value of largest size. A coupling is the size of eQVzz/h, for the isotope's tabulated quadrupole moment Q (Stone, IAEA, INDC(NDS)-0833, 2021, and for Bi arXiv:2503.19488). A site's number counts its element's sites in the structure's order. The gradients are calculated with harder PAW data than usual, which can change the gradients at elements other than Bi by about a tenth.", "Spin–orbit coupling is left out, which can move the gradients at and beside Bi and Pa. In our tests it moved some heavy elements' by next to nothing, and Bi's in Bi₂Se₃ by over half.", "The gradients are those of the magnetic state, whose order, uneven filling of the orbitals or slight distortion can give a site a gradient or an asymmetry that the structure's symmetry forbids. Where it makes a site's atoms differ, the largest is given. An NQR line leaves out the hyperfine field of that order, which would split it.", "The remaining notes are on the crystal's structure and ground state.", "Few compounds of Pa have been made, so a missing competing phase is likelier than usual.", "A partly filled 5f shell has several states in r²SCAN, and a calculation can end in one that is up to 0.1 eV per atom above the lowest, with another gap and another ranking of the magnetic orders.", "r²SCAN puts the filled 5f levels of protactinium too high and the empty ones too low, so the real gap may be much wider than r²SCAN's.", "With spin–orbit coupling a gap in r²SCAN+rVV10 is usually too narrow, so it needn't be nearer the real one than the gap without.", "r²SCAN+rVV10 can choose the wrong magnetic order, or give one to a crystal that really has none."], "caution": "The crystal's structure or ground state is in some doubt; see the notes after the results.", "values": {"sites": {"Na": {"Vzz_1e21_V_per_m2": -0.094, "asymmetry": 0.77, "isotope": "23Na", "quadrupole_coupling_size_MHz": 0.237, "highest_NQR_line_MHz": 0.13}, "Bi": {"Vzz_1e21_V_per_m2": 4.87, "asymmetry": 0.56, "Vzz_axis": "at right angles to c", "isotope": "209Bi", "quadrupole_coupling_size_MHz": 49.7, "highest_NQR_line_MHz": 8.08}, "Pa": {"Vzz_1e21_V_per_m2": null}, "Se1": {"Vzz_1e21_V_per_m2": -0.35, "asymmetry": 0.02}, "Se2": {"Vzz_1e21_V_per_m2": -16.7, "asymmetry": 0.02}}}, "structure": {"cell": {"a": 8.374, "c": 20.841}, "sites": [["Na", "9d", 0.5, 0, 0.5], ["Bi", "9e", 0.5, 0, 0], ["Pa", "3a", 0, 0, 0], ["Se", "6c", 0, 0, 0.2523], ["Se", "18h", 0.1633, 0.8367, 0.0784]], "relaxed_in": "r²SCAN+rVV10", "starting_structure": "a calculated one from the Alexandria database"}, "ground_state": {"method": "r²SCAN+rVV10", "program": "dft", "energy_above_hull_meV_per_atom": 20, "magnetic_order": "antiferromagnetic", "kind_of_order_is_decided_in_this_method": false}, "notes_on_the_results": {"notes": ["In 10²¹ V/m², Vzz comes out as +6.29 (asymmetry 0.00) at Pa. That isn't given as a value, since the f shell may be partly filled, and this calculation can't be relied on for which of its orbitals are filled.", "By Löwdin's projections, Bi's p orbital along the axis of Vzz holds 0.73 electrons, and the two across it 0.75 each on average. These counts move charge from anions to cations, so they compare only between sites with like neighbours, and to about 0.03 electron. In our tests an imbalance of under 0.2 electron followed the gradient poorly.", "The remaining notes are on the crystal's structure and ground state.", "The ground state's moments on protactinium are the spins alone, without the orbital moments that spin–orbit coupling brings. The real moments on protactinium, and their order, may be quite different, or they may vanish.", "The magnetic order is undecided, since the lowest states are too close to rank with confidence. The spins lie 8.4 Å or more apart and hardly couple, so they would be paramagnetic at all but the lowest temperatures.", "The gap depends on the order: in r²SCAN+rVV10 and on the same k-points, another state, with a net moment of 1.0 μB per formula unit, has a gap that is 0.06 eV narrower."]}, "run_times": {"this_property": ["r²SCAN+rVV10 single point with electric field gradients (30 atoms, 64 k-points, spin-polarised, 800 eV cutoff): 2.6 min on 32 vCPUs (AMD EPYC).", "r²SCAN+rVV10 single point (30 atoms, 64 k-points, spin-polarised): 2.1 min on 16 vCPUs (Intel Xeon).", "Together these used 1.9 vCPU-hours."]}}